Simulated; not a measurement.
{"material": "amorphous SiO₂/largely crystalline HfO₂ with an oxide layer of 50% Sc and 50% Zr", "family": "dipole layers between amorphous silica and largely crystalline hafnia", "design": {"dopant": "Sc", "codopant": "Zr", "share": 50}, "added_cations_1e14_per_cm2": {"Sc": 3.63, "Zr": 3.63}, "method": "Learned potentials made this structure. NEP89 quenched the two films, and PET-MAD relaxed them, and then, with every mass set to 25 u, melted the middle of the stack at 5000 K, held it at 3200 K for 4.5 ps, cooled it to 1400 K in 9 ps and then to 100 K, and relaxed it. r²SCAN at 500 eV (PAW, Γ point, dipole correction) then relaxed it for up to 12 steps, towards 0.12 eV/Å. Atoms tagged 0 stayed where the potentials put them, and those tagged 2 moved as one body. The undoped stacks' and crystalline oxides' values were calculated beforehand in the DFT code, with the same PAW files. A threshold shift is the vacuum step of a blank, which is the same stack with a layer of HfO₂, less this stack's.", "check_against_measurements": "This method missed its check: for six elements, differences between mean shifts were 0.32 V off, where 0.25 was allowed and predicting no change gives 0.44. That supports a large change's direction, and not its size. The other quantities are unchecked. Measured with Sc alone, in other stacks: −0.05 V for a whole film of its oxide, with fixed charge taken out (Adachi et al., ECS Transactions 11(4), 157, 2007). No measured shift was compared for Zr.", "limits": "There is no silicon channel, gate metal or fixed charge, and the layer was put at the interface by hand. The potentials have no explicit long-range electrostatics. PET-MAD's energies favour large dipoles more than r²SCAN's do, so it probably exaggerates differences between layers. The slab's free faces can set its gap. The melt's height is fixed by an assumed volume for each oxide, which the added thickness mostly repeats.", "note": "This is one small glass. Its step scatters from glass to glass by 0.6 to 1.2 V, depending on the layer, so only the mean of many is a prediction. A state's shares are as the DFT code divides it among the atoms, and another division would give other shares.", "zero_of_the_shifts": "The blank only adds HfO₂ to HfO₂, which should shift nothing, yet its vacuum step lies 0.26 ± 0.05 V from that of the stack with no layer, for an unknown cause. So the zero of these shifts is unsure by about that much, and those from the blank were mostly more negative than the measured ones. This layer's mean shift is negative from the blank and positive from the stack with no layer, so the calculation doesn't show which way it moves a threshold.", "threshold_shift_of_all_cells_V": {"mean": -0.01, "standard_error": 0.059, "cells": 127, "mean_from_the_stack_with_no_layer": 0.251}, "r2SCAN": {"vacuum_step_hafnia_less_silica_eV": -0.606, "slab_gap_eV": 4.063, "highest_filled_state_shares": {"O": 0.94, "Si": 0.0, "Hf": 0.03, "Zr": 0.02, "Sc": 0.01}, "lowest_empty_state_shares": {"O": 0.32, "Si": 0.01, "Hf": 0.01, "Zr": 0.63, "Sc": 0.02}, "threshold_shift_V": -0.624, "largest_force_left_eV_per_angstrom": 0.115, "dopants": {"Sc": {"effective_coordination_number": 5.18, "oxygen_bond_angstrom": 2.09, "share_of_its_oxygens_on_Si": 0.05, "share_of_its_oxygens_on_Hf": 0.79}, "Zr": {"effective_coordination_number": 4.76, "oxygen_bond_angstrom": 2.053, "share_of_its_oxygens_on_Si": 0.25, "share_of_its_oxygens_on_Hf": 0.44}}, "Si_O_Si_bridges": 46, "oxygens_on_one_Si": 4, "O_O_bonds": 0}, "structure_from_the_learned_potentials": {"cell_angstrom": [10.5, 10.5, 29.0], "elements": "O Si O O Si Si O O O O O Si O Si O Si O O Si O O O O Si Si O Si O Si O Si O O O Si Si O O Si O O O Si O Si O Si Si Si O O O Si Si O O O Si O O O O O O O Si O O O O O O O O O Hf Hf O O O O O O O O Hf O O O O O O O Hf O O O O O O Hf Hf O O O O Hf O Hf Hf O O O Hf Hf O O O O Hf O O O Hf O Hf O O O Hf Hf Hf O Hf O Hf O Hf Hf Hf Hf O O Hf O Zr O O O Sc Sc Zr O Sc O O O O O Zr O O O Sc Zr O", "tags": "1000001100100110001011011011110010101011100100010011000011100010000010102122111222221221122212122111122111111221111212211121222222222211112211111111111111111111111111", "positions_angstrom": [[8.362, 9.447, 9.652], [5.124, 1.172, 6.235], [5.323, 3.706, 8.573], [8.865, 1.651, 5.938], [7.66, 2.62, 6.457], [10.136, 1.412, 6.908], [8.047, 1.218, 12.253], [1.386, 9.562, 10.264], [8.237, 4.099, 6.204], [4.528, 6.225, 8.579], [2.209, 9.055, 12.78], [8.641, 9.618, 8.065], [7.549, 8.554, 5.213], [4.111, 2.171, 13.283], [3.44, 2.806, 11.964], [0.167, 6.698, 8.599], [8.772, 8.165, 7.363], [3.753, 8.69, 9.04], [2.845, 9.965, 9.53], [9.89, 0.076, 7.786], [9.948, 4.125, 10.187], [5.434, 1.228, 12.756], [0.75, 8.021, 7.803], [9.563, 7.155, 11.545], [0.944, 9.494, 11.825], [2.434, 0.303, 8.098], [7.246, 8.705, 10.582], [8.042, 7.689, 11.546], [2.46, 3.586, 10.969], [3.333, 4.476, 9.984], [5.025, 7.752, 8.623], [9.002, 6.321, 5.394], [6.254, 1.839, 10.306], [10.246, 2.674, 7.936], [9.601, 1.492, 11.895], [6.013, 2.256, 8.77], [0.152, 0.336, 12.355], [3.163, 4.462, 7.175], [10.495, 2.739, 9.524], [1.547, 2.598, 10.031], [6.434, 9.873, 11.391], [3.552, 1.296, 5.854], [1.809, 5.321, 6.873], [3.812, 9.165, 14.88], [9.44, 5.14, 6.423], [1.423, 5.681, 8.426], [2.34, 0.419, 6.489], [10.344, 4.356, 11.759], [8.935, 7.883, 5.754], [7.305, 10.165, 7.34], [10.479, 8.253, 12.29], [9.956, 2.965, 12.54], [4.047, 4.688, 8.567], [1.264, 8.144, 6.254], [5.156, 1.198, 7.873], [0.493, 4.634, 6.153], [6.201, 7.877, 9.712], [6.589, 0.982, 11.62], [9.678, 1.559, 10.275], [9.471, 5.82, 7.9], [0.996, 1.225, 6.083], [10.416, 8.448, 5.35], [9.602, 5.698, 12.264], [2.024, 6.709, 6.007], [6.22, 2.295, 5.745], [6.49, 9.203, 6.292], [7.465, 2.416, 8.061], [5.609, 8.139, 7.147], [10.212, 7.054, 10.075], [2.268, 9.375, 5.966], [3.668, 10.481, 10.843], [5.518, 10.246, 5.557], [4.434, 5.051, 23.737], [5.773, 6.738, 18.329], [6.919, 10.3, 21.969], [8.394, 3.301, 23.356], [9.376, 6.799, 19.602], [5.611, 8.589, 20.076], [3.491, 2.026, 16.859], [1.669, 3.297, 21.97], [4.437, 8.549, 23.734], [6.916, 3.302, 21.974], [9.641, 3.309, 21.769], [4.437, 1.55, 23.734], [2.832, 10.267, 17.984], [5.804, 5.051, 22.264], [4.394, 10.302, 21.777], [5.662, 1.605, 20.07], [0.187, 6.803, 17.868], [1.669, 6.797, 21.973], [1.994, 1.545, 23.784], [9.689, 1.552, 23.722], [8.539, 5.063, 16.09], [0.556, 5.048, 22.256], [0.31, 10.298, 18.277], [7.248, 8.552, 23.785], [1.994, 5.045, 23.786], [0.38, 1.677, 20.056], [0.306, 8.456, 20.087], [8.022, 3.158, 17.815], [4.125, 3.849, 16.224], [0.559, 8.546, 22.253], [4.39, 6.803, 21.778], [2.781, 6.596, 18.48], [8.9, 1.456, 15.669], [0.148, 3.334, 17.952], [1.71, 1.658, 18.369], [5.245, 8.071, 13.092], [6.794, 8.594, 18.199], [0.559, 1.547, 22.253], [7.25, 1.55, 23.784], [8.341, 1.537, 19.83], [1.047, 1.227, 16.336], [9.408, 10.254, 19.694], [4.386, 3.198, 19.689], [1.994, 8.548, 23.784], [3.14, 1.466, 19.838], [6.918, 6.8, 21.974], [1.672, 10.298, 21.968], [1.509, 5.104, 18.153], [5.111, 5.039, 20.208], [5.656, 5.395, 15.996], [9.687, 5.053, 23.73], [9.374, 3.331, 19.619], [9.689, 8.549, 23.725], [8.395, 6.799, 23.357], [4.389, 3.306, 21.779], [9.642, 6.801, 21.768], [7.247, 5.05, 23.787], [3.14, 3.296, 23.363], [8.395, 10.299, 23.354], [5.806, 1.55, 22.262], [9.645, 10.301, 21.768], [3.141, 10.296, 23.36], [8.269, 8.542, 19.789], [6.974, 5.152, 17.58], [3.314, 6.598, 15.03], [4.357, 6.92, 19.703], [3.141, 6.796, 23.363], [5.807, 8.551, 22.262], [4.23, 10.291, 19.59], [8.216, 5.065, 19.521], [0.28, 5.097, 20.03], [9.522, 6.88, 16.152], [4.521, 3.258, 14.357], [5.14, 7.402, 15.016], [8.256, 10.282, 17.878], [0.465, 6.509, 14.884], [6.265, 8.357, 16.255], [2.827, 0.288, 15.926], [1.675, 8.572, 18.495], [1.905, 7.835, 14.605], [5.445, 3.584, 17.928], [9.389, 3.177, 16.324], [1.455, 4.531, 11.845], [3.265, 0.94, 13.885], [2.315, 4.554, 16.454], [9.164, 8.704, 15.578], [1.358, 9.046, 16.084], [9.882, 10.391, 16.377], [8.176, 6.982, 17.792], [5.66, 10.341, 18.148], [2.577, 3.665, 18.998], [6.937, 1.447, 18.4], [4.203, 9.717, 12.814], [3.105, 8.624, 19.895]]}, "structure_after_r2SCAN": {"cell_angstrom": [10.5, 10.5, 29.0], "elements": "O Si O O Si Si O O O O O Si O Si O Si O O Si O O O O Si Si O Si O Si O Si O O O Si Si O O Si O O O Si O Si O Si Si Si O O O Si Si O O O Si O O O O O O O Si O O O O O O O O O Hf Hf O O O O O O O O Hf O O O O O O O Hf O O O O O O Hf Hf O O O O Hf O Hf Hf O O O Hf Hf O O O O Hf O O O Hf O Hf O O O Hf Hf Hf O Hf O Hf O Hf Hf Hf Hf O O Hf O Zr O O O Sc Sc Zr O Sc O O O O O Zr O O O Sc Zr O", "tags": "1000001100100110001011011011110010101011100100010011000011100010000010102122111222221221122212122111122111111221111212211121222222222211112211111111111111111111111111", "positions_angstrom": [[8.368, 9.446, 9.651], [5.124, 1.172, 6.235], [5.323, 3.706, 8.573], [8.865, 1.651, 5.938], [7.66, 2.62, 6.457], [10.136, 1.412, 6.908], [8.063, 1.222, 12.281], [1.37, 9.592, 10.215], [8.237, 4.099, 6.204], [4.528, 6.225, 8.579], [2.195, 9.124, 12.7], [8.641, 9.618, 8.065], [7.549, 8.554, 5.213], [4.139, 2.266, 13.146], [3.544, 2.81, 11.76], [0.167, 6.698, 8.599], [8.772, 8.165, 7.363], [3.753, 8.69, 9.04], [2.838, 9.971, 9.503], [9.89, 0.076, 7.786], [9.973, 4.165, 10.178], [5.462, 1.285, 12.724], [0.75, 8.021, 7.803], [9.552, 7.191, 11.526], [0.922, 9.557, 11.773], [2.434, 0.303, 8.098], [7.237, 8.718, 10.578], [8.015, 7.678, 11.533], [2.456, 3.592, 10.911], [3.272, 4.541, 9.942], [5.025, 7.752, 8.623], [9.002, 6.321, 5.394], [6.292, 1.857, 10.297], [10.246, 2.674, 7.936], [9.598, 1.547, 11.91], [6.013, 2.256, 8.77], [0.187, 0.417, 12.327], [3.163, 4.462, 7.175], [10.481, 2.761, 9.523], [1.536, 2.598, 9.993], [6.448, 9.912, 11.363], [3.552, 1.296, 5.854], [1.809, 5.321, 6.873], [3.868, 9.32, 14.74], [9.44, 5.14, 6.423], [1.423, 5.681, 8.426], [2.34, 0.419, 6.489], [10.359, 4.392, 11.753], [8.935, 7.883, 5.754], [7.305, 10.165, 7.34], [10.422, 8.35, 12.212], [9.921, 3.027, 12.542], [4.047, 4.688, 8.567], [1.264, 8.144, 6.254], [5.156, 1.198, 7.873], [0.493, 4.634, 6.153], [6.201, 7.894, 9.7], [6.625, 1.009, 11.616], [9.636, 1.614, 10.286], [9.471, 5.82, 7.9], [0.996, 1.225, 6.083], [10.416, 8.448, 5.35], [9.642, 5.744, 12.257], [2.024, 6.709, 6.007], [6.22, 2.295, 5.745], [6.49, 9.203, 6.292], [7.465, 2.416, 8.061], [5.609, 8.139, 7.147], [10.196, 7.062, 10.06], [2.268, 9.375, 5.966], [3.663, 10.544, 10.77], [5.518, 10.246, 5.557], [4.345, 5.378, 23.378], [5.637, 7.083, 17.888], [6.829, 10.627, 21.611], [8.304, 3.628, 22.998], [9.298, 7.111, 19.271], [5.538, 8.898, 19.715], [3.44, 2.33, 16.578], [1.58, 3.624, 21.612], [4.347, 8.876, 23.375], [6.826, 3.629, 21.615], [9.552, 3.636, 21.41], [4.348, 1.877, 23.375], [2.749, 10.591, 17.723], [5.714, 5.378, 21.905], [4.305, 10.63, 21.418], [5.573, 1.921, 19.692], [0.093, 7.111, 17.553], [1.58, 7.124, 21.614], [1.905, 1.872, 23.425], [9.599, 1.88, 23.364], [8.463, 5.39, 15.753], [0.466, 5.375, 21.897], [0.229, 10.626, 17.951], [7.159, 8.879, 23.426], [1.904, 5.372, 23.427], [0.28, 2.001, 19.711], [0.21, 8.774, 19.741], [7.913, 3.463, 17.443], [4.014, 4.168, 15.925], [0.469, 8.874, 21.895], [4.301, 7.13, 21.42], [2.685, 6.866, 18.156], [8.888, 1.775, 15.291], [0.037, 3.616, 17.6], [1.632, 1.98, 18.048], [5.161, 8.112, 12.872], [6.734, 8.911, 17.852], [0.47, 1.874, 21.894], [7.16, 1.877, 23.425], [8.237, 1.849, 19.468], [1.041, 1.446, 16.004], [9.318, 10.574, 19.346], [4.289, 3.521, 19.346], [1.905, 8.876, 23.426], [3.054, 1.788, 19.517], [6.828, 7.127, 21.616], [1.582, 10.625, 21.609], [1.393, 5.398, 17.815], [5.064, 5.364, 19.842], [5.674, 5.619, 15.628], [9.598, 5.38, 23.371], [9.276, 3.63, 19.278], [9.6, 8.876, 23.366], [8.305, 7.126, 22.999], [4.3, 3.633, 21.42], [9.552, 7.128, 21.41], [7.158, 5.377, 23.428], [3.05, 3.623, 23.004], [8.306, 10.626, 22.996], [5.717, 1.877, 21.904], [9.555, 10.628, 21.41], [3.052, 10.624, 23.001], [8.18, 8.867, 19.43], [6.912, 5.44, 17.258], [3.353, 6.721, 14.959], [4.279, 7.23, 19.339], [3.052, 7.124, 23.004], [5.718, 8.878, 21.903], [4.157, 10.606, 19.256], [8.128, 5.365, 19.172], [0.179, 5.401, 19.677], [9.416, 7.22, 15.847], [4.512, 3.436, 14.133], [5.189, 7.561, 14.826], [8.182, 10.603, 17.506], [0.451, 6.69, 14.739], [6.457, 8.599, 15.855], [2.827, 0.515, 15.721], [1.589, 8.872, 18.166], [1.937, 7.949, 14.533], [5.336, 3.938, 17.591], [9.298, 3.519, 15.964], [1.476, 4.496, 11.851], [3.229, 1.079, 13.712], [2.151, 4.741, 16.14], [9.241, 9.037, 15.153], [1.405, 9.213, 15.95], [9.83, 10.718, 16.043], [8.107, 7.278, 17.487], [5.567, 10.629, 17.762], [2.476, 3.991, 18.688], [6.844, 1.747, 18.03], [4.189, 9.805, 12.707], [3.04, 8.923, 19.552]]}, "run_times": ["melt and quench of 2 cells with the learned potential PET-MAD, 64 runs (166 atoms): 2,042 to 5,586 s each on 4 vCPUs (AMD EPYC, Intel Xeon).", "r²SCAN relaxation, 128 runs (166 atoms): 121 to 901 s each on 16 vCPUs (AMD EPYC, Intel Xeon).", "HSE06 single point, 4 runs (166 atoms): 577 to 1,641 s each on 16 vCPUs (AMD EPYC, Intel Xeon)."]}